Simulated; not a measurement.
{"formula": "Zr2CoNi6", "space_group": "C2/m", "property": "electric field gradients and quadrupole couplings", "method": {"name": "r²SCAN", "program": "our DFT code", "known_error": "In our tests on 74 crystals, none a known magnet or with a U, 83 quadrupole couplings lay typically 10% from the measured ones, but small ones can be far off, and in four salts with nearly degenerate d orbitals Fe's Mössbauer splittings were mostly 1.6 to 3 times too large."}, "notes": ["The gradients are for atoms at rest. Vzz is the tensor's principal value of largest size. A coupling is the size of eQVzz/h, for the isotope's tabulated quadrupole moment Q (Stone, IAEA, INDC(NDS)-0833, 2021). A site's number counts its element's sites in the structure's order.", "The gradients are those of the magnetic state, whose order, uneven filling of the orbitals or slight distortion can give a site a gradient or an asymmetry that the structure's symmetry forbids. Where it makes a site's atoms differ, the largest is given. An NQR line leaves out the hyperfine field of that order, which would split it.", "The remaining notes are on the crystal's structure and ground state.", "r²SCAN puts the magnetic metals Cr, Fe and Co too low in energy beside many of their compounds, so one that has been made can seem unstable, most of all where that element is among its competing phases.", "r²SCAN can give a metal moments that are too large, or that the real one lacks, and can choose the wrong order."], "caution": "Some of these results are doubtful; see the notes after them.", "values": {"sites": {"Zr": {"Vzz_1e21_V_per_m2": 4.18, "asymmetry": 0.06, "isotope": "91Zr", "quadrupole_coupling_size_MHz": 17.8, "highest_NQR_line_MHz": 5.34}, "Co": {"Vzz_1e21_V_per_m2": 0.52, "asymmetry": 0.32, "Vzz_axis": "at 88° to its shortest bond (to Ni)", "isotope": "59Co", "quadrupole_coupling_size_MHz": 5.23, "highest_NQR_line_MHz": 1.11}, "Ni1": {"Vzz_1e21_V_per_m2": 2.31, "asymmetry": 0.81, "isotope": "61Ni", "quadrupole_coupling_size_MHz": 9.04, "highest_NQR_line_MHz": 5.0}, "Ni2": {"Vzz_1e21_V_per_m2": -2.09, "asymmetry": 0.48, "isotope": "61Ni", "quadrupole_coupling_size_MHz": 8.17, "highest_NQR_line_MHz": 4.24}}}, "structure": {"cell": {"a": 4.673, "b": 8.105, "c": 6.265, "beta": 105.39}, "sites": [["Zr", "4i", 0.3964, 0, 0.7274], ["Co", "2a", 0, 0, 0], ["Ni", "4e", 0.25, 0.25, 0], ["Ni", "8j", 0.1204, 0.1668, 0.3438]], "relaxed_in": "r²SCAN", "starting_structure": "a calculated one, made by putting other elements into a structure from the Materials Project or the Crystallography Open Database and relaxing it with the learned potential PET-OMat"}, "ground_state": {"method": "r²SCAN", "program": "our DFT code", "energy_above_hull_meV_per_atom": 35, "magnetic_order": "ferromagnetic", "kind_of_order_is_decided_in_this_method": false}, "notes_on_the_results": {"notes": ["By Löwdin's projections, Co's d orbitals hold 7.81 electrons, and dxy + dx²−y² − (dxz + dyz)/2 − dz² is +0.02, with z along the axis of Vzz. These counts move charge from anions to cations, so they compare only between sites with like neighbours, and to about 0.03 electron. A positive imbalance makes Vzz more positive, but uneven p orbitals, which aren't counted, often outweigh it.", "The gradient at Ni1 and Ni2 is less sure than the known error says. In our repeats of gradients over 0.3 × 10²¹ V/m² that passed our other checks, our DFT code's and VASP's sizes differed by over a quarter at 17 of 48 sites of Ni and 12 of 44 of Ir, against 4% of all others.", "At Zr, Ni1 and Ni2, a coarser mesh of k-points may change the gradient by up to a quarter, or by 0.04 × 10²¹ V/m² where it is small.", "Where the asymmetry is near 1, Vzz's sign and axis say little.", "The remaining notes are on the crystal's structure and ground state.", "The magnetic order is undecided, since the lowest states are too close to rank with confidence."]}, "run_times": {"this_property": ["Our DFT code, r²SCAN single point with electric field gradients, 2 runs (9 atoms, spin-polarised): 2.1 min (1,728 k-points) and 4.0 min (3,600 k-points) on 16 vCPUs (AMD EPYC).", "Our DFT code, r²SCAN single point (9 atoms, 768 k-points, spin-polarised): 70 s on 16 vCPUs (AMD EPYC).", "Together these used 1.9 vCPU-hours."]}}